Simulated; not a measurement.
{"case": "Sb in place of Ge at the interface of NiGe(212) on Ge(001)", "method": "The results below are calculated by density functional theory, and not measured. Each follows the name of its functional. The learned potential PET-MAD relaxed 271 starting structures. From its lowest and displacements of the best, r²SCAN in our DFT code (PAW, 500 eV, Gaussian smearing of 0.1 eV) relaxed 29 to 0.02 eV/Å on a shifted 3×3 k-mesh, and gave the listed sites' values on 6×5. The slab has a dipole correction. Its two ends are held, at the distance that PET-MAD's relaxation or else the clean cell gave, unless r²SCAN's stress across it was over 0.3 GPa and so reset that. HSE06, also in our DFT code, ran on the whole cell at r²SCAN's structures. Its value is its difference from r²SCAN on 2×2, added to r²SCAN's. Taking that on 2×2 with another shift instead moves the energies and shifts that are given by up to 0.01 eV. For 3 of HSE06's sites our DFT code warned that a state with a gap or unpaired electrons might lie lower, which wasn't pursued. Band edges are the bulk crystal's in the same functional, placed in the cell by the potential at its atoms. For the lower density, only each region's lowest site, and any undistorted rival of a distorted one, were relaxed again by r²SCAN in a wider cell, with spin where they had it and values on 2×4. The meshes leave a change of under about 0.03 eV between the densities unresolved. A site has spin only where a moment is given. Nothing has spin–orbit coupling.", "check_against_measurements": "This method failed its check against measurements: r²SCAN missed 14 segregation and partition energies at silicides and germanides by 0.46 eV (root mean square), against 0.28 eV for guessing zero, though nearly all of those rest on one study each and about half weren't at equilibrium. Its shifts at the lowest site missed 22 measured changes in the effective barrier, mostly at unknown densities of dopant, by 0.26 eV, against 0.29 eV for guessing no change, and had the right sign for only 11 of the 15 that were 0.1 eV or more. No measurement tested the segregation energy from the semiconductor's interior, which site is lowest, the barriers themselves, or any value in HSE06 or at the lower density.", "numerical_checks": "In 24 cases at contacts, r²SCAN single points in VASP came within 0.08 eV of our DFT code's for one segregation energy each and any shift, and a finer k-mesh moved those by up to 0.04 eV. A longer search found no lower site for that energy but for a form of Se in Si that only a dense sheet can take. A slab thinner by a fifth moved four dopants' energies at one contact by up to 0.07 eV from the semiconductor's interior and 0.13 eV from the metal's.", "limits": "This is one ordered interface at 0 K, with one dopant atom in each cell. It has no steps, dislocations, vacancies, clusters or second phases, which can dominate a real sample, and nothing tests whether so much of the dopant would dissolve.", "interface": "Calculated figures here are r²SCAN's, unless another method is named. NiGe (MnP type, space group Pnma, with a = 5.31, b = 3.45 and c = 5.80 Å before straining) is laid with its (212) face on Ge(001), and its [−1 0 1] direction along the semiconductor's [1 −1 0]. The semiconductor has r²SCAN's own lattice, and the contact is strained to fit it, by +2.1% along that direction and +1.1% across it, with a shear strain of 2.2%. That leaves it under a mean tension of 3.5 GPa, which a relaxed film lacks. That stress lowers a dopant's energy inside the contact by about 0.11 eV for each 5 Å³ that it adds, and does the opposite for one that shrinks the crystal. This orientation was picked because it fits a small cell, and needn't be the one in which a real film grows. The Ge ends in a plane of 3 Ge (a whole one has 4), with 1 bond between those atoms. The next plane has 1 Ni, and the one over it 4 Ni and 4 Ge. At the interface, 1 Ni lies off the contact's own sites, and is counted with it. The bonds from the semiconductor to the contact, up to 1.2 times the sum of the covalent radii, are 10 Ge–Ni of 2.33 to 2.55 Å and 3 Ge–Ge of 2.63 to 2.83 Å. The slab has 30 Å of the semiconductor under 17 Å of the contact. The contact's far face is held on the strained crystal's sites, and is bare. Hydrogen closes every bond of the semiconductor's far face. The learned potential PET-MAD searched over where each crystal ends and how the two lie, with single atoms of Ni and Ge added or removed, and r²SCAN relaxed 10 of its lowest structures. The lowest of those was taken. Short anneals with that potential then found no lower arrangement of the same atoms. The search may have missed a lower structure, and kept only abrupt ones, so any mixing or further reaction of the two crystals is left out. The structure wasn't compared with a measured one.", "definitions": "The segregation energy is that of the cell with Sb on the lowest site found at the interface, less that with it on the lowest found in one side's interior, both in place of Ge. It is negative where the dopant prefers the interface, which reaches from about 3.6 Å under the boundary to 3.9 Å over it. The boundary is the height at which Ge, below, meets NiGe. The energies in sites count from that lowest site at the interface. Every cell is neutral and has one dopant, so in an interior too the dopants form a sheet. Its carriers can pass to the other side, 1 to 2 nm away, so that reference isn't a bulk crystal's at a set Fermi level. The shift is the doped cell's barrier for electrons less the clean cell's, from the electrostatic potential at the deep atoms of each side, so that it includes any band bending in the first 1 to 2 nm. The barrier for holes changes by as much the other way. A barrier lies between the Fermi level and a band edge of bulk Ge, and is negative where the Fermi level is in that band. Sb was also tried in place of Ni or as an interstitial, with DFT only where the potential put that near the lowest. Sites that replace different atoms are compared at the chemical potentials that the crystals Ge and NiGe set.", "warnings": ["HSE06 had a coarse k-mesh here, on which other contacts' shifts were up to about 0.1 eV off.", "In r²SCAN the fit leaves NiGe under a mean tension of 3.5 GPa, which can move a misfitting dopant's energy there by tenths of an eV from a relaxed film's.", "Some of these results are doubtful; see the notes after them."], "dopant_density_in_1e14_per_cm2": 1.55, "segregation_energy_eV": {"from the interior of Ge": {"r2SCAN": -1.13, "HSE06": -1.17}, "from the interior of NiGe": {"r2SCAN": -0.58, "HSE06": -0.49}}, "electron_barrier_shift_eV": {"r2SCAN": -0.1, "HSE06": -0.13}, "lowest_site_at_the_interface": {"relaxed_in": "r2SCAN", "place": "the first atomic layer of Ge", "sort": "in place of Ge", "height_over_the_boundary_A": 0.1, "neighbours": "2 Ni at 2.46 to 2.55 Å and 2 Ge at 2.69 to 2.75 Å", "replaces_atom": 91}, "partition_energy_eV": {"inside NiGe less inside Ge": {"r2SCAN": -0.54, "HSE06": -0.68}}, "barriers_eV": {"r2SCAN": {"clean": {"for electrons": 0.35, "for holes": 0.01}, "doped": {"for electrons": 0.25, "for holes": 0.11}}, "HSE06": {"clean": {"for electrons": 0.61, "for holes": 0.13}, "doped": {"for electrons": 0.48, "for holes": 0.26}}}, "at_a_lower_density_in_r2SCAN": {"dopant_density_in_1e14_per_cm2": 0.78, "segregation_energy_eV": {"from the interior of Ge": -0.98, "from the interior of NiGe": -0.57}, "electron_barrier_shift_eV": -0.05, "neighbours_at_the_interface": "2 Ni at 2.46 to 2.55 Å and 2 Ge at 2.68 to 2.75 Å"}, "sites": [{"relaxed_in": "r2SCAN", "place": "the interior of Ge", "sort": "in place of Ge", "height_over_the_boundary_A": -14.3, "neighbours": "4 Ge at 2.64 Å", "replaces_atom": 51, "counts_as_the_interface": false, "energy_eV": {"r2SCAN": 1.13, "HSE06": 1.17}, "raises_the_upper_ends_levels_against_the_lowers_by_eV": {"r2SCAN": 0.67}}, {"relaxed_in": "r2SCAN", "place": "the seventh atomic layer of Ge", "sort": "in place of Ge", "height_over_the_boundary_A": -8.6, "neighbours": "4 Ge at 2.64 to 2.65 Å", "replaces_atom": 55, "counts_as_the_interface": false, "energy_eV": {"r2SCAN": 0.93}, "raises_the_upper_ends_levels_against_the_lowers_by_eV": {"r2SCAN": 0.6}}, {"relaxed_in": "r2SCAN", "place": "the third atomic layer of Ge", "sort": "in place of Ge", "height_over_the_boundary_A": -2.7, "neighbours": "4 Ge at 2.66 to 2.71 Å", "replaces_atom": 84, "counts_as_the_interface": true, "energy_eV": {"r2SCAN": 0.41, "HSE06": 0.42}, "electron_barrier_shift_eV": {"r2SCAN": -0.34, "HSE06": -0.4}}, {"relaxed_in": "r2SCAN", "place": "the second atomic layer of Ge", "sort": "in place of Ge", "height_over_the_boundary_A": -1.4, "neighbours": "2 Ni at 2.54 to 2.66 Å and 3 Ge at 2.65 to 2.81 Å", "replaces_atom": 81, "counts_as_the_interface": true, "energy_eV": {"r2SCAN": 0.19}, "electron_barrier_shift_eV": {"r2SCAN": -0.21}}, {"relaxed_in": "r2SCAN", "place": "the first atomic layer of Ge", "sort": "in place of Ge", "height_over_the_boundary_A": -0.3, "neighbours": "2 Ni at 2.59 to 2.62 Å and 4 Ge at 2.65 to 3.01 Å", "replaces_atom": 86, "counts_as_the_interface": true, "energy_eV": {"r2SCAN": 0.2}, "electron_barrier_shift_eV": {"r2SCAN": -0.11}}, {"relaxed_in": "r2SCAN", "place": "the first atomic layer of Ge", "sort": "in place of Ge", "height_over_the_boundary_A": 0.1, "neighbours": "2 Ni at 2.46 to 2.55 Å and 2 Ge at 2.69 to 2.75 Å", "replaces_atom": 91, "counts_as_the_interface": true, "energy_eV": {"r2SCAN": 0.0, "HSE06": 0.0}, "electron_barrier_shift_eV": {"r2SCAN": -0.1, "HSE06": -0.13}}, {"relaxed_in": "r2SCAN", "place": "the third atomic layer of NiGe", "sort": "in place of Ge", "height_over_the_boundary_A": 2.3, "neighbours": "5 Ni at 2.47 to 2.70 Å", "replaces_atom": 110, "counts_as_the_interface": true, "energy_eV": {"r2SCAN": 0.23}, "electron_barrier_shift_eV": {"r2SCAN": 0.0}}, {"relaxed_in": "r2SCAN", "place": "the interior of NiGe", "sort": "in place of Ge", "height_over_the_boundary_A": 9.3, "neighbours": "6 Ni at 2.48 to 2.57 Å and 1 Ge at 2.92 Å", "replaces_atom": 143, "counts_as_the_interface": false, "energy_eV": {"r2SCAN": 0.58, "HSE06": 0.49}}, {"relaxed_in": "r2SCAN", "place": "the interior of NiGe", "sort": "in place of Ge", "height_over_the_boundary_A": 9.8, "neighbours": "6 Ni at 2.45 to 2.60 Å and 1 Ge at 2.91 Å", "replaces_atom": 144, "counts_as_the_interface": false, "energy_eV": {"r2SCAN": 0.59}}], "change_in_an_electrons_potential_energy": {"about": "In r²SCAN, with the dopant on that lowest site: the median over the other atoms in slices of 4 Å, against the deep atoms of Ge.", "height_over_the_boundary_A": [-29, -26, -22, -19, -14, -10, -6, -2, 2, 6, 10, 14, 17], "eV": [0.0, 0.0, 0.0, 0.0, 0.0, 0.0, -0.01, -0.02, 0.07, 0.09, 0.1, 0.1, 0.11]}, "structures": {"about": "Cartesian positions in Å, both relaxed in r²SCAN. The doped one has the lowest site at the interface, and began from PET-MAD's relaxed structure. Atoms count from 1.", "cell": [[-8.0261, 0.0, 0.0], [-4.013, -8.0261, 0.0], [0.0, 0.0, 61.3178]], "boundary_z": 37.63, "held_atoms": [1, 2, 8, 9, 15, 16, 22, 23, 29, 30, 31, 32, 33, 34, 35, 36, 161, 164, 165, 169, 170, 171, 172, 173, 174, 175, 176], "clean": ["Ge -8.327 -8.018 7.884", "Ge -7.975 -6.011 9.213", "Ge -1.960 -1.998 10.627", "Ge -6.022 -8.018 12.041", "Ge -8.028 -4.005 13.458", "Ge -8.022 -1.999 14.876", "Ge -6.016 -6.011 16.294", "Ge -4.314 -8.018 7.884", "Ge -3.962 -6.011 9.213", "Ge -5.973 -1.998 10.627", "Ge -10.035 -8.018 12.041", "Ge -4.015 -4.005 13.458", "Ge -4.009 -1.999 14.876", "Ge -10.029 -6.011 16.294", "Ge -4.315 -4.005 7.884", "Ge -3.962 -1.998 9.213", "Ge -9.986 -6.011 10.627", "Ge -2.009 -4.005 12.041", "Ge -8.028 -8.018 13.458", "Ge -8.022 -6.012 14.875", "Ge -2.003 -1.999 16.295", "Ge -8.328 -4.005 7.884", "Ge -7.975 -1.998 9.213", "Ge -5.973 -6.011 10.627", "Ge -6.022 -4.005 12.041", "Ge -4.015 -8.018 13.458", "Ge -4.009 -6.012 14.875", "Ge -6.016 -1.999 16.295", "H -9.834 -8.018 7.622", "H -7.677 -8.018 6.501", "H -11.690 -8.018 6.501", "H -5.821 -8.017 7.622", "H -5.822 -4.005 7.623", "H -3.665 -4.005 6.501", "H -9.835 -4.005 7.624", "H -7.679 -4.005 6.500", "Ge -6.015 -4.005 17.713", "Ge -4.008 -8.018 19.131", "Ge -4.008 -6.013 20.551", "Ge -6.014 -1.999 21.969", "Ge -10.027 -8.019 23.389", "Ge -4.007 -4.003 24.806", "Ge -4.011 -2.003 26.234", "Ge -10.023 -6.007 27.647", "Ge -1.994 -4.003 29.072", "Ge -8.004 -8.020 30.460", "Ge -2.002 -4.006 17.713", "Ge -8.022 -8.018 19.131", "Ge -8.021 -6.012 20.551", "Ge -2.001 -1.997 21.968", "Ge -6.014 -8.020 23.393", "Ge -8.021 -4.004 24.802", "Ge -8.017 -2.002 26.226", "Ge -6.014 -6.004 27.632", "Ge -6.019 -4.021 29.079", "Ge -4.020 -8.000 30.472", "Ge -6.015 -8.018 17.712", "Ge -8.022 -4.006 19.133", "Ge -8.021 -1.998 20.549", "Ge -6.015 -6.014 21.972", "Ge -6.013 -4.005 23.386", "Ge -4.005 -8.019 24.811", "Ge -4.002 -6.007 26.223", "Ge -6.019 -2.006 27.660", "Ge -10.029 -8.014 29.065", "Ge -4.002 -4.009 30.489", "Ge -10.028 -8.018 17.712", "Ge -4.009 -4.006 19.133", "Ge -4.008 -1.998 20.549", "Ge -10.028 -6.012 21.971", "Ge -2.002 -4.002 23.385", "Ge -8.023 -8.022 24.812", "Ge -8.023 -6.008 26.220", "Ge -1.996 -2.002 27.644", "Ge -6.009 -8.009 29.038", "Ge -8.023 -4.017 30.513", "Ge -8.034 -6.051 31.919", "Ge -1.992 -2.015 33.305", "Ge -2.011 0.002 34.707", "Ge -7.992 -3.668 36.175", "Ge -8.164 -0.377 36.301", "Ge -4.005 -6.008 31.919", "Ge -6.003 -1.899 33.290", "Ge -6.072 -0.025 34.925", "Ge -4.024 -4.022 35.978", "Ge -3.429 -2.050 37.419", "Ge -3.994 -1.988 31.882", "Ge -10.035 -6.097 33.370", "Ge -9.957 -4.063 34.710", "Ge -7.950 -7.972 36.207", "Ge -7.044 -6.281 37.838", "Ge -8.019 -1.973 31.887", "Ge -6.021 -5.994 33.326", "Ge -6.053 -3.903 34.651", "Ge -4.537 -5.991 37.373", "Ni -3.204 -5.627 39.341", "Ni -7.289 -4.038 38.423", "Ni -4.328 -7.911 38.760", "Ni -4.584 -1.475 39.584", "Ge -2.176 -1.241 39.582", "Ge -4.894 -3.820 39.074", "Ge -9.565 -4.264 38.578", "Ge -6.861 -1.760 38.917", "Ni -7.002 -0.674 40.966", "Ni -7.122 -7.166 40.094", "Ni -8.598 -2.871 40.408", "Ni -4.529 -4.414 41.367", "Ge -10.191 -4.484 41.231", "Ge -4.729 -6.772 40.774", "Ge -9.454 -7.114 40.092", "Ge -6.961 -4.830 40.625", "Ni -6.887 -3.663 42.636", "Ni -2.888 -2.164 41.725", "Ni -8.452 -5.973 42.143", "Ni -4.403 -7.430 43.036", "Ge -10.069 -7.528 42.881", "Ge -8.555 -1.749 42.454", "Ge -5.249 -2.107 41.848", "Ge -6.780 -7.850 42.342", "Ni -2.790 -5.189 43.443", "Ge -5.151 -5.120 43.577", "Ni -8.927 -2.122 37.745", "Ni -6.776 -6.695 44.350", "Ni -4.292 -0.951 43.841", "Ni -8.276 -2.455 44.701", "Ge -5.925 -2.504 44.584", "Ge -8.430 -4.795 44.142", "Ge -2.634 -2.848 44.004", "Ni -2.655 -1.679 46.018", "Ni -6.696 -0.182 45.124", "Ni -4.187 -3.954 45.522", "Ni -8.161 -5.463 46.401", "Ge -5.807 -5.525 46.289", "Ge -8.330 -7.805 45.856", "Ge -1.021 -0.128 45.258", "Ge -10.541 -5.875 45.690", "Ni -2.521 -4.713 47.698", "Ni -6.574 -3.202 46.813", "Ni -4.065 -6.998 47.196", "Ni -4.039 -0.470 48.115", "Ge -1.688 -0.535 47.999", "Ge -4.190 -2.807 47.545", "Ge -8.928 -3.136 46.936", "Ge -6.416 -0.868 47.391", "Ni -10.414 -7.730 49.405", "Ni -6.454 -6.233 48.504", "Ni -7.957 -1.975 48.898", "Ni -3.908 -3.528 49.793", "Ge -9.568 -3.552 49.637", "Ge -4.073 -5.838 49.193", "Ge -8.797 -6.158 48.640", "Ge -6.293 -3.890 49.076", "Ni -6.317 -2.745 51.091", "Ni -2.323 -1.271 50.255", "Ni -7.833 -4.985 50.593", "Ni -3.788 -6.484 51.423", "Ge -9.451 -6.551 51.407", "Ge -7.968 -0.801 50.918", "Ge -4.679 -1.190 50.347", "Ge -6.164 -6.933 50.762", "Ni -6.199 -5.740 52.740", "Ni -2.194 -4.256 51.807", "Ni -7.706 -8.019 52.254", "Ni -7.701 -1.494 53.126", "Ge -5.348 -1.563 53.013", "Ge -7.874 -3.815 52.664", "Ge -4.553 -4.171 52.068", "Ge -1.996 -1.959 52.549", "Ni -2.071 -0.742 54.432", "Ni -10.135 -7.265 53.550", "Ni -3.611 -3.020 53.935", "Ni -7.586 -4.522 54.818", "Ge -5.234 -4.591 54.704", "Ge -7.746 -6.860 54.256", "Ge -4.461 -7.197 53.663", "Ge -9.975 -4.928 54.111"], "doped": ["Ge -8.327 -8.018 7.730", "Ge -7.975 -6.011 9.060", "Ge -1.959 -2.000 10.476", "Ge -6.019 -8.020 11.893", "Ge -8.025 -4.008 13.313", "Ge -8.018 -2.003 14.733", "Ge -6.010 -6.017 16.154", "Ge -4.314 -8.018 7.731", "Ge -3.962 -6.011 9.060", "Ge -5.972 -2.000 10.476", "Ge -10.032 -8.020 11.893", "Ge -4.012 -4.008 13.312", "Ge -4.005 -2.003 14.733", "Ge -10.024 -6.017 16.154", "Ge -4.315 -4.005 7.731", "Ge -3.962 -1.998 9.060", "Ge -9.985 -6.013 10.476", "Ge -2.006 -4.007 11.893", "Ge -8.025 -8.022 13.313", "Ge -8.018 -6.015 14.732", "Ge -1.998 -2.004 16.155", "Ge -8.328 -4.005 7.731", "Ge -7.975 -1.998 9.060", "Ge -5.972 -6.013 10.476", "Ge -6.019 -4.007 11.893", "Ge -4.012 -8.022 13.313", "Ge -4.005 -6.015 14.732", "Ge -6.010 -2.004 16.155", "H -9.834 -8.018 7.468", "H -7.677 -8.018 6.347", "H -11.690 -8.018 6.347", "H -5.821 -8.017 7.468", "H -5.822 -4.005 7.469", "H -3.665 -4.005 6.347", "H -9.835 -4.005 7.470", "H -7.679 -4.004 6.347", "Ge -6.009 -4.011 17.575", "Ge -4.001 -8.025 18.996", "Ge -4.000 -6.021 20.419", "Ge -6.005 -2.009 21.838", "Ge -10.016 -8.031 23.261", "Ge -3.995 -4.014 24.683", "Ge -3.998 -2.014 26.115", "Ge -10.011 -6.024 27.525", "Ge -1.983 -4.022 28.952", "Ge -7.989 -8.035 30.352", "Ge -1.996 -4.012 17.575", "Ge -8.015 -8.025 18.997", "Ge -8.012 -6.020 20.420", "Ge -1.992 -2.007 21.838", "Ge -6.004 -8.031 23.265", "Ge -8.009 -4.015 24.680", "Ge -8.005 -2.014 26.107", "Ge -5.999 -6.022 27.511", "Ge -6.003 -4.039 28.958", "Ge -4.002 -8.012 30.367", "Ge -6.009 -8.024 17.575", "Ge -8.014 -4.013 18.998", "Ge -8.012 -2.006 20.417", "Ge -6.005 -6.023 21.843", "Ge -6.002 -4.015 23.260", "Ge -3.994 -8.033 24.685", "Ge -3.989 -6.023 26.098", "Ge -6.006 -2.019 27.544", "Ge -10.013 -8.026 28.952", "Ge -3.989 -4.029 30.374", "Ge -10.022 -8.024 17.574", "Ge -4.002 -4.014 18.998", "Ge -3.999 -2.006 20.416", "Ge -10.019 -6.022 21.842", "Ge -1.991 -4.012 23.259", "Ge -8.011 -8.035 24.687", "Ge -8.009 -6.022 26.098", "Ge -1.984 -2.015 27.529", "Ge -5.992 -8.022 28.929", "Ge -8.009 -4.042 30.388", "Ge -8.022 -6.066 31.814", "Ge -1.960 -2.050 33.182", "Ge -1.978 -0.035 34.578", "Ge -7.966 -3.610 36.121", "Ge -8.160 -0.385 36.213", "Ge -3.994 -6.018 31.822", "Ge -5.987 -1.945 33.172", "Ge -6.101 -0.060 34.782", "Ge -3.991 -4.012 35.898", "Ge -3.422 -2.085 37.406", "Ge -3.972 -2.009 31.769", "Ge -10.020 -6.096 33.274", "Ge -9.923 -4.064 34.633", "Ge -7.964 -8.137 36.011", "Sb -6.983 -6.290 37.696", "Ge -7.996 -2.003 31.760", "Ge -6.014 -6.004 33.233", "Ge -6.037 -3.919 34.581", "Ge -4.278 -6.037 37.267", "Ni -3.212 -5.618 39.323", "Ni -7.303 -3.959 38.414", "Ni -4.385 -7.910 38.755", "Ni -4.579 -1.463 39.560", "Ge -2.189 -1.243 39.586", "Ge -4.914 -3.809 39.041", "Ge -9.587 -4.214 38.592", "Ge -6.857 -1.700 38.885", "Ni -7.023 -0.661 40.962", "Ni -7.124 -7.154 40.094", "Ni -8.603 -2.851 40.393", "Ni -4.540 -4.405 41.347", "Ge -10.199 -4.475 41.233", "Ge -4.736 -6.760 40.769", "Ge -9.461 -7.108 40.116", "Ge -6.972 -4.797 40.616", "Ni -6.891 -3.646 42.628", "Ni -2.901 -2.167 41.725", "Ni -8.450 -5.961 42.126", "Ni -4.412 -7.418 43.029", "Ge -10.076 -7.516 42.874", "Ge -8.568 -1.738 42.450", "Ge -5.259 -2.094 41.825", "Ge -6.785 -7.849 42.334", "Ni -2.803 -5.182 43.440", "Ge -5.161 -5.108 43.570", "Ni -8.938 -2.100 37.698", "Ni -6.780 -6.689 44.339", "Ni -4.304 -0.944 43.827", "Ni -8.283 -2.444 44.694", "Ge -5.930 -2.497 44.581", "Ge -8.433 -4.785 44.131", "Ge -2.643 -2.844 44.003", "Ni -2.660 -1.671 46.013", "Ni -6.698 -0.173 45.115", "Ni -4.195 -3.949 45.519", "Ni -8.167 -5.455 46.392", "Ge -5.813 -5.521 46.285", "Ge -8.333 -7.798 45.847", "Ge -1.025 -0.119 45.254", "Ge -10.547 -5.868 45.687", "Ni -2.523 -4.707 47.695", "Ni -6.578 -3.197 46.808", "Ni -4.068 -6.994 47.195", "Ni -4.043 -0.465 48.109", "Ge -1.693 -0.529 47.997", "Ge -4.192 -2.802 47.542", "Ge -8.932 -3.127 46.930", "Ge -6.419 -0.862 47.384", "Ni -10.416 -7.726 49.402", "Ni -6.459 -6.226 48.501", "Ni -7.962 -1.967 48.892", "Ni -3.910 -3.523 49.791", "Ge -9.570 -3.547 49.634", "Ge -4.076 -5.833 49.191", "Ge -8.800 -6.153 48.634", "Ge -6.295 -3.884 49.074", "Ni -6.319 -2.739 51.089", "Ni -2.323 -1.269 50.254", "Ni -7.834 -4.981 50.590", "Ni -3.789 -6.482 51.420", "Ge -9.451 -6.548 51.405", "Ge -7.968 -0.798 50.918", "Ge -4.679 -1.185 50.343", "Ge -6.166 -6.928 50.759", "Ni -6.199 -5.740 52.740", "Ni -2.194 -4.254 51.805", "Ni -7.707 -8.017 52.252", "Ni -7.701 -1.494 53.126", "Ge -5.348 -1.563 53.013", "Ge -7.874 -3.815 52.663", "Ge -4.554 -4.170 52.066", "Ge -1.997 -1.958 52.548", "Ni -2.071 -0.742 54.432", "Ni -10.135 -7.265 53.550", "Ni -3.611 -3.020 53.936", "Ni -7.586 -4.522 54.818", "Ge -5.234 -4.591 54.704", "Ge -7.746 -6.860 54.256", "Ge -4.461 -7.197 53.663", "Ge -9.975 -4.928 54.112"]}, "notes_on_the_results": {"warnings": ["In r²SCAN the Fermi level of the clean cell lies at or past a band edge of Ge. Carriers then limit the shift, which depends on the method's gap and the slab's thickness.", "In r²SCAN a site about halfway to the interior of Ge differs from the like site there by −0.20 eV, so that reference depends on its depth or its neighbours."]}, "run_times": ["r²SCAN relaxation in our DFT code, 30 runs (176 to 177 atoms): 615 to 2,174 s each on 16 vCPUs (AMD EPYC).", "search of the dopant's sites with the learned potential PET-MAD (176 atoms): 1,386 s on 16 vCPUs (AMD EPYC).", "r²SCAN single point in our DFT code, 12 runs (2 to 176 atoms): 5 to 256 s each on 16 vCPUs (AMD EPYC).", "r²SCAN single point in our DFT code, 17 runs (176 to 352 atoms): 300 to 548 s each on 32 vCPUs (AMD EPYC).", "HSE06 single point in our DFT code, 10 runs (176 atoms): 410 to 719 s each on 32 vCPUs (AMD EPYC).", "r²SCAN relaxation in our DFT code, 4 runs (352 atoms): 468 to 977 s each on 60 vCPUs (AMD EPYC, Intel Xeon).", "r²SCAN band edges of a bulk crystal in our DFT code, 2 runs (2 atoms): 6 to 7 s each on 16 vCPUs (AMD EPYC).", "HSE06 band edges of a bulk crystal in our DFT code (2 atoms): 9 s on 16 vCPUs (AMD EPYC)."]}